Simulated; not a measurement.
{"material": "amorphous Si₆₉Al₂₀Zr₁₁ oxynitride with 31% N", "nominal_atomic_percent": {"Al": 7.56, "N": 19.28, "O": 42.91, "Si": 26.09, "Zr": 4.16}, "how_its_cells_were_made": "The learned potential PET-MAD-S 1.6 cooled 6 melts of about 100 atoms (starting temperature 3900 to 4100 K) at 86 to 91 K/ps, with its pressure corrected to DFT's, to 45% of their starting temperature, and then to 300 K in a few ps. VASP, in r²SCAN+rVV10 without spin, then relaxed each glass's atoms and volume at 0 K. Springs kept the hot anions from pairing. So fast a quench leaves more disorder than a real glass has, and the composition may really crystallise or unmix.", "cell": "Number 4 of 6. One cell's values scatter about the glass's.", "atoms_in_the_cell": {"Al": 7, "N": 19, "O": 42, "Si": 26, "Zr": 4}, "structure": {"method": "A learned potential's quench, last relaxed in r²SCAN+rVV10 by our DFT code.", "cubic_cell_side_angstrom": 10.905, "positions_angstrom": {"Al": [[5.66, 2.19, 1.48], [10.2, 4.81, 4.91], [9.81, 6.71, 8.55], [3.35, 1.65, 10.53], [4.48, 2.99, 5.13], [1.72, 2.99, 4.85], [2.94, 9.78, 8.95]], "N": [[2.96, 2.55, 6.26], [8.53, 1.04, 4.11], [2.3, 2.33, 1.03], [7.45, 2.56, 2.08], [4.72, 3.73, 1.63], [2.46, 10.7, 7.45], [9.26, 5.44, 0.97], [10.14, 7.68, 10.22], [8.78, 8.81, 4.74], [10.55, 10.24, 3.35], [10.14, 1.91, 1.7], [5.18, 1.7, 10.7], [8.98, 5.14, 8.99], [9.04, 7.95, 7.4], [0.62, 1.7, 4.13], [5.82, 0.61, 2.61], [6.66, 6.35, 7.05], [10.01, 7.86, 2.18], [7.95, 0.63, 10.83]], "O": [[6.03, 2.45, 4.51], [10.72, 7.37, 5.09], [6.82, 6.14, 2.56], [9.16, 5.93, 3.88], [0.74, 1.79, 7.53], [2.31, 4.86, 1.79], [8.86, 3.04, 10.68], [4.91, 4.25, 6.35], [2.8, 10.75, 10.5], [7.8, 7.73, 0.64], [9.37, 2.54, 8.2], [0.32, 1.57, 10.11], [10.17, 10.05, 0.42], [5.24, 6.84, 0.6], [6.41, 9.08, 6.83], [2.06, 10.33, 4.76], [1.84, 8.3, 9.07], [4.47, 9.09, 8.77], [3.02, 2.12, 8.82], [0.44, 6.57, 7.8], [7.13, 8.47, 9.01], [6.08, 8.64, 2.46], [2.27, 8.22, 6.51], [0.09, 9.64, 6.39], [3.07, 4.49, 10.12], [0.97, 4.51, 4.91], [6.41, 0.04, 8.79], [1.47, 6.35, 10.72], [8.37, 9.96, 2.35], [5.25, 4.62, 8.74], [7.01, 4.66, 0.09], [2.93, 6.0, 7.74], [5.87, 10.02, 0.26], [3.89, 9.66, 1.8], [1.6, 8.75, 0.69], [7.26, 3.67, 7.39], [9.54, 4.62, 6.46], [3.21, 3.14, 3.75], [9.46, 3.53, 3.8], [9.86, 10.89, 8.61], [1.77, 0.02, 2.17], [0.5, 3.94, 0.08]], "Si": [[10.49, 1.49, 8.64], [5.49, 10.02, 1.86], [9.91, 8.48, 6.05], [1.81, 4.86, 0.23], [6.16, 4.86, 7.31], [7.34, 7.78, 7.36], [9.64, 7.5, 3.83], [8.59, 4.61, 10.52], [1.72, 9.74, 6.24], [6.31, 0.5, 10.37], [3.13, 3.46, 2.1], [1.88, 7.19, 7.67], [2.33, 1.47, 7.44], [2.52, 10.02, 1.1], [8.89, 10.29, 3.89], [9.96, 2.0, 3.46], [0.95, 7.82, 10.45], [6.96, 1.55, 3.5], [9.33, 7.11, 0.79], [5.95, 9.45, 8.34], [1.09, 0.13, 3.64], [8.59, 1.89, 0.87], [9.92, 9.58, 1.92], [0.57, 2.37, 0.61], [8.82, 3.98, 7.72], [6.45, 7.36, 1.55]], "Zr": [[8.11, 4.68, 2.48], [8.81, 9.83, 9.85], [5.08, 4.97, 0.0], [3.46, 4.13, 7.96]]}}, "density": {"method": "The volume that VASP's r²SCAN+rVV10 gave after the learned potential's quench.", "known_error": "It was 4% from the measured density (root mean square) in 45 oxide glasses and dense films.", "g_per_cm3": 2.84}, "thermal_conductivity": {"method": "Calculated by the harmonic theory of Allen and Feldman, in r²SCAN+rVV10 without spin, by our plane-wave PAW DFT code. That relaxed the cell's atoms again at its volume, to 0.003 eV/Å, and found its force constants by perturbation theory, at 500 eV and Γ. They were interpolated to 4×4×4 wavevectors, with the long-ranged forces of the Born charges. A mode's diffusivity sums its couplings to the others by the heat flux, and we gave that sum's delta function a Gaussian's standard deviation of 1.6 meV, which is four spacings of the lower half of the modes. The modes have Bose–Einstein statistics, and the structure is frozen at every temperature. Anharmonicity, the long free paths of sound waves, any electrons' heat and a film's interfaces are left out.", "known_error": "It usually reads low, and it failed its check on films. For about 55 bulk oxide glasses at room temperature, it gave a median 0.8 of the measured value, and 0.65 to 1.1 for eight in ten. About a quarter of those were measured as diffusivities, which we multiplied by our own heat capacities. For 19 oxide and nitride films the median was 0.8 too, but that range was 0.5 to 1.6, and it predicted the changes between one laboratory's films no better than assuming none. In–Zn and In–Ga–Zn oxides read 0.45 to 0.75, and no oxide of Hf or Zr could be checked. Other temperatures are nearly unchecked, and the cold values can be much lower still, as Si₃N₄'s was at 100 K.", "at_300_k_w_per_m_k": 0.884, "along_x_y_and_z_at_300_k_w_per_m_k": [0.92, 0.922, 0.809], "by_temperature_w_per_m_k": {"100 K": 0.385, "150 K": 0.57, "200 K": 0.706, "250 K": 0.807, "300 K": 0.884, "400 K": 0.987, "500 K": 1.05, "600 K": 1.09}}, "dielectric_response": {"method": "Perturbation theory in r²SCAN+rVV10 by our DFT code, on a shifted 2×2×2 mesh, with the ions' part from the harmonic modes at Γ. One soft mode can dominate that part in a cell.", "known_error": "These weren't themselves checked against measurements. In 356 oxide cells both constants were a median 2% above those of a method in VASP, whose static constant erred by about 25% against measured oxides. That one was 1.6 to 1.8 times too high for five of nine films with much La or Zr, and only 0.4 to 0.6 of the four highest measured constants, those of Nb₂O₅, SrTa₂O₆, LaLuO₃ and a bismuth borate.", "electronic_dielectric_constant": 2.95, "static_dielectric_constant": 6.92, "mean_born_charges_e": {"Al": 2.71, "N": -2.18, "O": -1.83, "Si": 3.17, "Zr": 4.26}}, "run_times": ["r²SCAN+rVV10 relaxation, perturbation theory with a field and Allen–Feldman sums in our DFT code (98 atoms): 407 s on 16 vCPUs (AMD EPYC)."]}